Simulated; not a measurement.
{"formula": "Mg6Pd2Zn", "space_group": "P-3m1", "property": "relaxed structure and formation energy", "method": {"name": "r²SCAN", "program": "dft", "known_error": "On alloys and other crystals with few anions or none in our tests, it missed measured formation enthalpies by 0.05 eV per atom and volumes by 1.5% on average. Its competing phases and elements may have used any of our builds. Put on one zero, their energies agreed within 0.13 meV per atom in nine of ten, but about one magnetic run in fifty ended in another state."}, "notes": ["A learned potential took the relaxation's first steps, and DFT finished it. No distortion of lower symmetry was looked for, except any that an order of spins or orbitals brings, so the crystal may be unstable against one.", "The hull is built from a list of measured and predicted phases of these elements, in the same method. Most of those were relaxed by a learned potential and then loosely by DFT, which in a few left the potential's cell as it was.", "In our tests the cohesive energies of 22 transition metals missed by 0.4 eV per atom on average, and a compound carries its elements' errors in proportion.", "The states at the Fermi level are averaged over about 0.1 eV.", "A label such as Mg1 counts that element's sites, in the structure's order.", "The formation energy is relative to hcp Mg, fcc Pd (ferromagnetic in r²SCAN, unlike the real metal; the moments lower that metal by about 10 meV per Pd atom) and hcp Zn.", "Our list of phases has no other structure of this formula, so none was compared."], "values": {"formation_energy_eV_per_atom": -0.352, "energy_above_hull_meV_per_atom": 52, "cohesive_energy_eV_per_atom": 2.57, "band_gap_eV": 0.0, "states_at_fermi_level_per_eV_per_atom": 0.28, "unenhanced_sommerfeld_coefficient_mJ_per_K2_per_mol_of_atoms": 0.65, "density_g_per_cm3": 4.4, "volume_Å3_per_atom": 17.77, "magnetic_order": "none", "dimensions_of_bonding": 3, "is_polar": false, "nearest_neighbours_Å": {"Mg–Zn": 2.64, "Mg–Pd": 2.72}, "neighbours": {"Mg1": "1 Zn at 2.64 Å, 3 Pd at 2.72 Å and 10 Mg at 2.91 to 3.47 Å", "Mg2": "3 Zn at 2.79 Å, 4 Pd (1 at 2.93 and 3 at 2.96 Å) and 7 Mg (1 at 2.98, 3 at 3.13 and 3 at 3.23 Å)", "Mg3": "4 Pd (1 at 2.76 and 3 at 3.16 Å) and 7 Mg (3 at 2.87, 3 at 2.91 and 1 at 2.98 Å)", "Pd": "11 Mg at 2.72 to 3.16 Å", "Zn": "8 Mg (2 at 2.64 and 6 at 2.79 Å) [cube]"}, "shortest_distances_of_other_pairs_Å": {"Pd–Zn": 3.4}, "lowest_mixture_of_other_formulas": [{"formula": "Mg26Pd7", "space_group": "Fm-3", "share_of_atoms": 0.503, "formation_energy_eV_per_atom": -0.366, "structure_is_by_analogy": true}, {"formula": "Mg5Pd2", "space_group": "P6_3/mmc", "share_of_atoms": 0.275, "formation_energy_eV_per_atom": -0.468, "structure_is_from": "the Materials Project"}, {"formula": "Mg2PdZn3", "space_group": "R-3m", "share_of_atoms": 0.222, "formation_energy_eV_per_atom": -0.409, "structure_is_from": "Alexandria"}], "energy_above_that_mixture_meV_per_atom": 52}, "structure": {"cell": {"a": 4.616, "c": 8.667}, "sites": [["Mg", "2c", 0, 0, 0.3049], ["Mg", "2d", "1/3", "2/3", 0.095], ["Mg", "2d", "1/3", "2/3", 0.4386], ["Pd", "2d", "1/3", "2/3", 0.7565], ["Zn", "1a", 0, 0, 0]], "relaxed_in": "r²SCAN", "before_relaxation": {"source": "a calculated one from the Alexandria database", "space_group": "P-3m1", "cell": {"a": 4.654, "c": 8.719}, "sites": [["Mg", "2c", 0, 0, 0.3059], ["Mg", "2d", "1/3", "2/3", 0.0952], ["Mg", "2d", "1/3", "2/3", 0.4373], ["Pd", "2d", "1/3", "2/3", 0.7547], ["Zn", "1a", 0, 0, 0]]}}, "notes_on_the_results": {"notes": ["No lower state came from starting with parallel spins."]}, "run_times": {"relaxation_and_ground_state": ["The learned potential PET-MAD, first guess at the structure, which DFT may not use (9 atoms): 10 s on 4 vCPUs (AMD EPYC).", "r²SCAN single point, 5 runs (9 atoms): from 6 s (243 k-points, light settings) to 12 s (726 k-points) on 4 vCPUs (AMD EPYC), summing to 47 s.", "r²SCAN relaxation (9 atoms, 288 k-points, 4 steps): 7 s on 16 vCPUs (AMD EPYC).", "r²SCAN single point with band energies (9 atoms, 375 k-points, bands at 178 k-points): 10 s on 16 vCPUs (AMD EPYC).", "Together these used 8.3 vCPU-minutes."]}}